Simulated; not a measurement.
{"formula": "BaLaGa3O7", "space_group": "Cmm2", "property": "band gap under pressure", "method": {"name": "r²SCAN, from cells of slightly less and more volume with the shape and atoms relaxed, at 0 K", "program": "dft", "known_error": "In our tests of r²SCAN on nine mostly stiff crystals without moments, the gap's dE/d ln V was on average 1.0 eV from the measured one and its dE/dP 7 meV per GPa, though a soft crystal's error per GPa can be many times that."}, "notes": ["The remaining notes are on the crystal's structure and ground state.", "The gap in r²SCAN is typically 20 to 30% too narrow, by our tests."], "caution": "Some of these results are doubtful; see the notes after them.", "structure": {"cell": {"a": 11.473, "b": 11.628, "c": 5.42}, "sites": [["Ba", "4e", 0, 0.1625, 0], ["La", "4d", 0.3384, 0, 0.0168], ["Ga", "4c", 0.25, 0.25, 0.498], ["Ga", "4d", 0.1488, 0, 0.4743], ["Ga", "4e", 0, 0.3609, 0.5368], ["O", "2a", 0, 0, 0.3565], ["O", "2b", 0, 0.5, 0.7061], ["O", "4d", 0.1596, 0, 0.8051], ["O", "4e", 0, 0.3748, 0.2037], ["O", "8f", 0.1274, 0.2955, 0.6927], ["O", "8f", 0.2166, 0.123, 0.3021]], "relaxed_in": "r²SCAN", "starting_structure": "a calculated one from the Alexandria database"}, "values": {"gap_slope_with_pressure_meV_per_GPa": null, "gap_slope_with_log_volume_eV": null, "least_direct_gap_slope_with_log_volume_eV": -2.89, "hydrostatic_bulk_modulus_GPa": 105}, "ground_state": {"method": "r²SCAN", "program": "dft", "energy_above_hull_meV_per_atom": 0, "band_gap_eV": 4.05, "magnetic_order": "none"}, "notes_on_the_results": {"notes": ["With 2% less and more volume (steps of 0.02 in ln V), and the shape and atoms relaxed, the pressure changes by +2.18 and −2.00 GPa, which is a bulk modulus of 105 GPa. Each 1% of volume changes a by 0.23%, b by 0.38% and c by 0.39%.", "The r²SCAN gap changes by +47 meV when squeezed and by −58 meV when stretched. Those make no single slope, as the top of the valence bands moves to another k-point when stretched. The squeezed side alone gives a dE/d ln V of −2.35 eV and the stretched side −2.89, and neither counts as a result.", "The least direct gap changes by +56 meV when squeezed and by −60 meV when stretched, so its dE/d ln V is −2.89 eV and its dE/dP is 27.6 meV per GPa."]}, "run_times": {"this_property": ["r²SCAN relaxation in a fixed cell, 6 runs (24 atoms, 128 k-points): from 25 s (2 steps) to 76 s (5 steps) on 16 vCPUs (Intel Xeon), summing to 5.5 min.", "r²SCAN single point with band energies, 2 runs (24 atoms, 24 k-points): 12 s (bands at 21 k-points) and 14 s (bands at 38 k-points) on 16 vCPUs (Intel Xeon).", "r²SCAN single point with band energies (24 atoms, 24 k-points, bands at 21 k-points): 21 s on 4 vCPUs (AMD EPYC).", "Together these used 96 vCPU-minutes."]}}